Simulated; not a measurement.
{"formula": "Fe10GaB3", "space_group": "Fm-3m", "property": "electric field gradients and quadrupole couplings", "method": {"name": "r²SCAN", "program": "dft", "known_error": "In our tests on 74 crystals, none a known magnet or with a U, 83 quadrupole couplings lay typically 10% from the measured ones, but small ones can be far off, and in four salts with nearly degenerate d orbitals Fe's Mössbauer splittings were mostly 1.6 to 3 times too large."}, "notes": ["The gradients are for atoms at rest. Vzz is the tensor's principal value of largest size. A coupling is the size of eQVzz/h, for the isotope's tabulated quadrupole moment Q (Stone, IAEA, INDC(NDS)-0833, 2021). A site's number counts its element's sites in the structure's order.", "The gradients are those of the magnetic state, whose order, uneven filling of the orbitals or slight distortion can give a site a gradient or an asymmetry that the structure's symmetry forbids. Where it makes a site's atoms differ, the largest is given. An NQR line leaves out the hyperfine field of that order, which would split it.", "The remaining notes are on the crystal's structure and ground state.", "r²SCAN puts the magnetic metals Cr, Fe and Co too low in energy beside many of their compounds, so one that has been made can seem unstable, most of all where that element is among its competing phases.", "r²SCAN can give a metal moments that are too large, or that the real one lacks, and can choose the wrong order."], "caution": "Some of these results are doubtful; see the notes after them.", "values": {"sites": {"Fe1": {"Vzz_1e21_V_per_m2": 4.58, "asymmetry": 0.0}, "Fe2": {"Vzz_1e21_V_per_m2": -4.1, "asymmetry": 0.44}, "Ga": {"Vzz_1e21_V_per_m2": 0.0}, "B": {"Vzz_1e21_V_per_m2": 0.3, "asymmetry": 0.0, "Vzz_axis": "along ⟨100⟩", "isotope": "11B", "quadrupole_coupling_size_MHz": 0.297, "highest_NQR_line_MHz": 0.149}}}, "structure": {"cell": {"a": 10.64}, "sites": [["Fe", "32f", 0.3849, 0.3849, 0.3849], ["Fe", "48h", 0, 0.169, 0.169], ["Ga", "8c", 0.25, 0.25, 0.25], ["B", "24e", 0.2741, 0, 0]], "relaxed_in": "r²SCAN", "starting_structure": "a calculated one from the Alexandria database"}, "ground_state": {"method": "r²SCAN", "program": "dft", "energy_above_hull_meV_per_atom": 103, "magnetic_order": "ferromagnetic"}, "notes_on_the_results": {"notes": ["Among the atoms of B, Vzz lies along 3 different directions.", "By Löwdin's projections, B's p orbital along the axis of Vzz holds 0.99 electrons, and the two across it 1.03 each on average. These counts move charge from anions to cations, so they compare only between sites with like neighbours, and to about 0.03 electron. In our tests an imbalance of under 0.2 electron followed the gradient poorly.", "At Fe1 and Fe2, a coarser mesh of k-points may change the gradient by up to a quarter, or by 0.04 × 10²¹ V/m² where it is small."]}, "run_times": {"this_property": ["r²SCAN single point with electric field gradients, 2 runs (28 atoms, spin-polarised): 32 s (6×6×6 k-mesh) and 40 s (7×7×7 k-mesh) on 16 vCPUs (AMD EPYC).", "r²SCAN single point (28 atoms, 7×7×7 k-mesh, spin-polarised): 45 s on 16 vCPUs (AMD EPYC).", "Together these used 31 vCPU-minutes."]}}